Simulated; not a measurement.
{"material": "amorphous Al₇₉Nb₂₁ oxide", "nominal_atomic_percent": {"Al": 29.15, "Nb": 7.75, "O": 63.1}, "how_its_cells_were_made": "The learned potential PET-MAD-S 1.6 cooled 6 melts of about 103 atoms (starting temperature 2800 to 3400 K) at 61 to 74 K/ps, with its pressure corrected to DFT's, to 45% of their starting temperature, and then to 300 K in a few ps. VASP, in r²SCAN+rVV10 without spin, then relaxed each glass's atoms and volume at 0 K. Springs kept the hot anions from pairing. So fast a quench leaves more disorder than a real glass has, and the composition may really crystallise or unmix.", "cell": "Number 3 of 6. One cell's values scatter about the glass's.", "atoms_in_the_cell": {"Al": 30, "Nb": 8, "O": 65}, "structure": {"method": "A learned potential's quench, last relaxed in r²SCAN+rVV10 by our DFT code.", "cubic_cell_side_angstrom": 10.376, "positions_angstrom": {"Al": [[10.22, 6.34, 6.22], [9.99, 7.63, 9.2], [1.16, 9.15, 1.41], [1.93, 2.22, 3.0], [6.54, 4.43, 8.47], [2.08, 4.83, 5.01], [3.11, 6.76, 2.39], [1.77, 5.62, 8.2], [7.89, 2.17, 7.15], [6.56, 8.94, 2.07], [7.42, 4.98, 5.46], [7.18, 2.67, 3.07], [7.67, 2.3, 10.23], [10.29, 1.12, 8.73], [4.34, 4.13, 3.64], [8.5, 7.8, 4.47], [9.16, 10.16, 0.75], [9.55, 4.08, 8.69], [9.94, 3.03, 1.25], [5.35, 6.62, 0.34], [1.8, 2.99, 10.22], [1.76, 8.07, 4.52], [4.08, 9.39, 6.66], [9.66, 0.61, 3.77], [2.94, 7.85, 9.62], [9.81, 3.89, 3.99], [5.62, 6.89, 3.42], [5.37, 1.4, 7.83], [2.62, 0.05, 8.94], [4.08, 4.21, 9.37]], "Nb": [[6.58, 8.0, 7.97], [10.05, 6.33, 1.67], [9.8, 9.56, 6.54], [7.01, 10.36, 5.29], [3.73, 9.99, 3.48], [4.4, 5.97, 6.59], [1.99, 1.28, 6.08], [4.54, 1.32, 0.79]], "O": [[5.56, 5.04, 9.98], [7.51, 3.95, 6.91], [8.52, 6.33, 5.54], [0.06, 2.27, 3.66], [4.19, 8.03, 3.23], [2.74, 1.23, 4.34], [2.56, 3.78, 3.51], [1.76, 3.04, 6.13], [5.46, 7.9, 9.46], [2.18, 5.99, 6.48], [8.87, 9.55, 4.51], [7.57, 9.78, 1.03], [4.34, 0.73, 9.41], [3.66, 0.87, 7.05], [1.21, 2.49, 1.45], [2.81, 9.21, 5.38], [8.96, 7.2, 2.83], [7.02, 1.65, 8.65], [8.57, 0.85, 6.17], [5.07, 3.34, 8.15], [5.14, 10.09, 2.02], [3.61, 6.91, 0.63], [1.33, 7.24, 1.69], [10.18, 7.83, 7.42], [9.59, 2.51, 7.85], [1.11, 0.13, 7.51], [0.28, 4.94, 5.05], [2.34, 4.14, 8.99], [6.0, 5.8, 4.81], [4.47, 5.6, 2.69], [8.24, 2.84, 1.63], [7.71, 1.07, 3.7], [5.49, 2.94, 3.24], [3.13, 1.05, 2.13], [10.24, 10.32, 2.17], [7.76, 8.73, 6.31], [7.94, 3.95, 9.46], [6.26, 7.22, 1.7], [0.48, 0.28, 5.19], [8.06, 3.84, 4.21], [5.07, 10.19, 4.83], [6.23, 6.03, 7.54], [10.35, 5.32, 7.76], [1.41, 7.01, 9.24], [0.13, 7.82, 5.09], [5.75, 9.79, 7.39], [3.21, 8.91, 8.18], [9.27, 10.09, 8.27], [1.57, 1.44, 9.4], [8.1, 7.79, 8.85], [6.16, 2.04, 0.75], [3.62, 3.01, 0.35], [10.2, 8.86, 0.15], [3.92, 4.56, 5.38], [6.8, 8.37, 3.82], [3.74, 5.97, 8.38], [10.1, 4.56, 2.34], [2.41, 9.41, 0.13], [1.97, 9.17, 3.06], [2.27, 6.45, 3.97], [4.73, 7.72, 6.25], [9.4, 6.31, 10.37], [6.32, 1.61, 6.22], [0.13, 3.79, 10.13], [9.31, 1.38, 10.31]]}}, "density": {"method": "The volume that VASP's r²SCAN+rVV10 gave after the learned potential's quench.", "known_error": "It was 4% from the measured density (root mean square) in 45 oxide glasses and dense films.", "g_per_cm3": 3.85}, "thermal_conductivity": {"method": "Calculated by the harmonic theory of Allen and Feldman, in r²SCAN+rVV10 without spin, by our plane-wave PAW DFT code. That relaxed the cell's atoms again at its volume, to 0.003 eV/Å, and found its force constants by perturbation theory, at 500 eV and Γ. They were interpolated to 4×4×4 wavevectors, with the long-ranged forces of the Born charges. A mode's diffusivity sums its couplings to the others by the heat flux, and we gave that sum's delta function a Gaussian's standard deviation of 1.4 meV, which is four spacings of the lower half of the modes. The modes have Bose–Einstein statistics, and the structure is frozen at every temperature. Anharmonicity, the long free paths of sound waves, any electrons' heat and a film's interfaces are left out.", "known_error": "It usually reads low, and it failed its check on films. For about 55 bulk oxide glasses at room temperature, it gave a median 0.8 of the measured value, and 0.65 to 1.1 for eight in ten. About a quarter of those were measured as diffusivities, which we multiplied by our own heat capacities. For 19 oxide and nitride films the median was 0.8 too, but that range was 0.5 to 1.6, and it predicted the changes between one laboratory's films no better than assuming none. In–Zn and In–Ga–Zn oxides read 0.45 to 0.75, and no oxide of Hf or Zr could be checked. Other temperatures are nearly unchecked, and the cold values can be much lower still, as Si₃N₄'s was at 100 K.", "at_300_k_w_per_m_k": 1.31, "along_x_y_and_z_at_300_k_w_per_m_k": [1.41, 1.19, 1.32], "by_temperature_w_per_m_k": {"100 K": 0.501, "150 K": 0.792, "200 K": 1.02, "250 K": 1.19, "300 K": 1.31, "400 K": 1.47, "500 K": 1.56, "600 K": 1.61}}, "dielectric_response": {"method": "Perturbation theory in r²SCAN+rVV10 by our DFT code, on a shifted 2×2×2 mesh, with the ions' part from the harmonic modes at Γ. One soft mode can dominate that part in a cell.", "known_error": "These weren't themselves checked against measurements. In 356 oxide cells both constants were a median 2% above those of a method in VASP, whose static constant erred by about 25% against measured oxides. That one was 1.6 to 1.8 times too high for five of nine films with much La or Zr, and only 0.4 to 0.6 of the four highest measured constants, those of Nb₂O₅, SrTa₂O₆, LaLuO₃ and a bismuth borate.", "electronic_dielectric_constant": 3.49, "static_dielectric_constant": 13.2, "mean_born_charges_e": {"Al": 2.99, "Nb": 5.08, "O": -2.01}}, "run_times": ["r²SCAN+rVV10 relaxation, perturbation theory with a field and Allen–Feldman sums in our DFT code (103 atoms): 434 s on 16 vCPUs (AMD EPYC)."]}